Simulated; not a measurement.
{"formula": "Zr3Pd4As4", "space_group": "Pm", "property": "Seebeck coefficient against doping and temperature", "of": {"carriers": "holes"}, "method": {"name": "Boltzmann equation at a constant relaxation time, on HSE06's bands with spin–orbit coupling, as our own script fitted them to its levels and r²SCAN's", "program": "The DFT code and BoltzTraP2 26.3.1", "known_error": "In our tests on five undoped semimetals at 300 K, it had the wrong sign in two, and missed the measured coefficients by 8 to 79 μV/K, while it gave another, Fe₂VAl, a false gap of about 1 eV. In later tests with the DFT code on ScAs and WSi₂, whose bands overlap by over 1 eV, it had the right signs, and missed their small coefficients by up to 7 μV/K. Our only test on a doped crystal whose bands overlap by over 0.1 eV in r²SCAN was Cu₃SbSe₄, which is really a semiconductor, and there it missed measured coefficients by up to 370 μV/K."}, "notes": ["BoltzTraP2 interpolated the bands from 734 k-points that symmetry leaves distinct, and misses further points near the edges by about 3 meV.", "Each mass is that of one parabolic band with as many holes and the same conductivity or Seebeck coefficient. Those are of the holes alone, and count the undoped crystal's own among them.", "The values without an axis are for grains of all orientations side by side. In so low a symmetry the axes are the conductivity's principal ones, which are found anew at each doping and temperature.", "While one sign of carrier conducts, the coefficient depends on how the relaxation time changes with energy, and not on its length. The second set of values has scattering in proportion to the density of states, which in doped crystals missed measurements by more, nearly always falling short, and sometimes had the wrong sign. Among undoped semimetals it had the measured sign in CoSi, NbP, NbAs, TaAs and ScAs, but on r²SCAN's bands not in Fe₂VAl.", "Doping only moves the Fermi level in the static crystal's bands, which is crude at 10²¹ per cm³. Phonon drag and polarons are left out, and whether the crystal can be so doped or so heated isn't calculated."], "caution": "Some of these results are doubtful; see the notes after them.", "structure": {"cell": {"a": 6.638, "b": 3.928, "c": 7.696, "beta": 90.27}, "sites": [["Zr", "1a", 0, 0, 0], ["Zr", "1a", 0.4949, 0, 0.1341], ["Zr", "1b", 0.5707, 0.5, 0.5114], ["Pd", "1a", 0.4042, 0, 0.7596], ["Pd", "1a", 0.8901, 0, 0.3832], ["Pd", "1b", 0.184, 0.5, 0.2629], ["Pd", "1b", 0.6744, 0.5, 0.8807], ["As", "1a", 0.2868, 0, 0.4479], ["As", "1a", 0.8089, 0, 0.6967], ["As", "1b", 0.2737, 0.5, 0.9394], ["As", "1b", 0.784, 0.5, 0.1957]], "relaxed_in": "r²SCAN", "starting_structure": "a calculated one from the Open Quantum Materials Database"}, "values": {"net_doping_per_cm3": [1e+18, 1e+19, 1e+20, 1e+21], "seebeck_coefficient_microvolt_per_K": {"300 K": [-3, -3, -2, 21], "600 K": [-4, -4, -1, 28], "900 K": [-3, -2, 2, 32]}, "seebeck_coefficient_with_scattering_by_density_of_states_microvolt_per_K": {"300 K": [0, 0, -3, -9], "600 K": [0, -1, -3, -6], "900 K": [1, 1, -1, -4]}, "seebeck_coefficient_by_axis_microvolt_per_K": {"best conducting": {"300 K": [2, 2, 3, 33], "600 K": [6, 7, 10, 47], "900 K": [14, 14, 19, 54]}, "second": {"300 K": [-4, -4, -2, 9], "600 K": [-9, -9, -5, 13], "900 K": [-13, -13, -9, 16]}, "third": {"300 K": [-10, -10, -11, 10], "600 K": [-13, -13, -13, 7], "900 K": [-15, -15, -15, 0]}}, "conductivity_over_relaxation_time_1e18_per_ohm_m_s": {"300 K": [28, 28, 28, 34], "600 K": [28, 28, 28, 34], "900 K": [30, 30, 30, 35]}, "conductivity_over_relaxation_time_by_axis_1e18_per_ohm_m_s": {"best conducting": {"300 K": [34, 34, 34, 47], "600 K": [35, 35, 35, 49], "900 K": [37, 37, 37, 51]}, "second": {"300 K": [33, 33, 33, 38], "600 K": [34, 34, 34, 37], "900 K": [35, 35, 35, 37]}, "third": {"300 K": [16, 16, 16, 16], "600 K": [17, 17, 17, 16], "900 K": [18, 18, 18, 17]}}, "undoped_seebeck_coefficient_microvolt_per_K": {"300 K": -3, "600 K": -4, "900 K": -3}, "undoped_seebeck_coefficient_with_scattering_by_density_of_states_microvolt_per_K": {"300 K": 0, "600 K": 0, "900 K": 2}, "undoped_seebeck_coefficient_by_axis_microvolt_per_K": {"best conducting": {"300 K": 2, "600 K": 6, "900 K": 14}, "second": {"300 K": -4, "600 K": -9, "900 K": -13}, "third": {"300 K": -10, "600 K": -13, "900 K": -15}}, "undoped_conductivity_over_relaxation_time_1e18_per_ohm_m_s": {"300 K": 28, "600 K": 28, "900 K": 30}, "undoped_conductivity_over_relaxation_time_by_axis_1e18_per_ohm_m_s": {"best conducting": {"300 K": 34, "600 K": 35, "900 K": 37}, "second": {"300 K": 33, "600 K": 34, "900 K": 35}, "third": {"300 K": 16, "600 K": 17, "900 K": 18}}, "undoped_carriers_of_each_sign_per_cm3": {"300 K": 2.8e+20, "600 K": 3.1e+20, "900 K": 3.8e+20}, "fermi_level_below_the_valence_band_top_eV": {"300 K": [0.34, 0.34, 0.37, 0.55], "600 K": [0.34, 0.34, 0.37, 0.55], "900 K": [0.34, 0.35, 0.37, 0.54]}, "conductivity_mass_in_electron_masses": {"300 K": [0.5, 0.5, 0.53, 0.86], "600 K": [0.55, 0.55, 0.58, 0.9], "900 K": [0.64, 0.64, 0.66, 0.96]}, "seebeck_mass_in_electron_masses": {"300 K": [0.42, 0.42, 0.43, 0.82], "600 K": [0.47, 0.47, 0.49, 0.71], "900 K": [0.53, 0.53, 0.54, 0.68]}, "highest_power_factor_over_relaxation_time_1e10_W_per_m_K2_s": {"300 K": 1.4, "600 K": 2.7, "900 K": 3.5}, "doping_at_that_power_factor_per_cm3": {"300 K": 1e+21, "600 K": 1e+21, "900 K": 1e+21}, "seebeck_coefficient_at_that_power_factor_microvolt_per_K": {"300 K": 21, "600 K": 28, "900 K": 32}, "overlap_of_these_bands_eV": 0.55}, "ground_state": {"method": "r²SCAN", "program": "dft", "energy_above_hull_meV_per_atom": 0, "magnetic_order": "none"}, "notes_on_the_results": {"notes": ["The bands are r²SCAN's, corrected by a fit to HSE06's own levels at 54 k-points. Near the edges the fit misses a point that is left out of it by about 18 meV, on average.", "The bands have an overlap of 0.55 eV, against an overlap of 0.37 eV in r²SCAN with spin–orbit coupling. A narrow gap or an overlap can change much with the method, and these results with it. HSE06 was made self-consistent on a thin k-mesh, which can widen a narrow gap by about 0.05 eV.", "Within 0.3 eV of their top, the valence bands have maxima at a point near k = (0.5, 0.02, 0) (2 valleys, in one spin–orbit branch). Here k is in the reciprocal axes of the conventional cell. Valleys with a barrier of under 15 meV between them count as one. Where the coupling parts the spins, a valley that is named for a point may lie beside it.", "If the real crystal has a gap, even HSE06 may leave it too narrow or closed, since the structure was relaxed without one, which can move the bonds that set it.", "The undoped crystal's own electrons and holes change the coefficient by 10 μV/K or more up to 10²⁰ per cm³ at 300 K, up to 10²¹ at 600 K and up to 10²¹ at 900 K, and the second set's often at heavier doping and lower temperature too. Those values, of which some even have their sign reversed, hang on the overlap, and on giving electrons and holes the same relaxation time.", "The undoped values hang on the overlap, and the coefficient above all on the assumption that electrons and holes have the same relaxation time. At 900 K the two sets disagree even in its sign, so the bands alone don't settle it.", "The highest power factor is sought among the dopings of 10¹⁷ to 10²¹ per cm³ that give the coefficient the carriers' own sign, and leave the Fermi level within 0.5 eV of the overlap. At 300, 600 and 900 K it is still rising at one of those limits. At 300, 600 and 900 K its coefficient is under 100 μV/K in size, so the carriers' own conduction of heat would leave a poor thermoelectric."]}, "run_times": {"this_property": ["r²SCAN+SOC single point with band energies, 14 runs (11 atoms, 270 k-points): from 48 s (bands at 12 k-points) to 1.8 min (bands at 85 k-points) on 16 vCPUs (AMD EPYC), summing to 17 min.", "Gaussian-process model of a hybrid's correction to the bands, 4 runs: 3 to 4 s each on 4 vCPUs (AMD EPYC), summing to 14 s.", "HSE06+SOC single point with band energies, 6 runs (11 atoms, 30 k-points, light settings): from 67 s (bands at 9 k-points) to 91 s (bands at 6 k-points) on 32 vCPUs (AMD EPYC), summing to 7.9 min.", "BoltzTraP2, band interpolation and Boltzmann transport (11 atoms, 20 bands, 734 irreducible k-points): 38 s on 4 vCPUs (Intel Xeon).", "BoltzTraP2, band interpolation and search for valleys (11 atoms, 20 bands, 734 irreducible k-points): 25 s on 4 vCPUs (Intel Xeon).", "Together these used 8.8 vCPU-hours."]}}